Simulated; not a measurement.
{"material": "amorphous Sb₂₄Te₇₆", "family": "chalcogenide glasses", "design": {"Ge": 0, "As": 0, "Sb": 24, "Si": 0, "Ga": 0, "chalcogens": {"Te": 100}}, "nominal_atomic_percent": {"Sb": 24, "Te": 76.0}, "method": "One small cell of this glass, which a learned potential quenched from the melt. r²SCAN-D3 in the DFT code relaxed the atoms without spin, in a cell whose volume the potential had set, and HSE06 was run on the result. A gap lies between a cell's highest filled and lowest empty levels at Γ. The gap without tail states leaves about four orbitals per hundred atoms out of each band. The formation energy is from the elements' crystals, with no correction. The quench is many orders of magnitude faster than any real melt's, and the glass has no hydrogen or pores, so a deposited film may be denser or lighter. This composition may crystallise or unmix when it is really melted. In tests r²SCAN-D3 lowered the potential's resting cells by 20 to 75 meV/atom, so the potential's structures are approximate. No glass with Sb and without Ge was compared with measurements. In such selenides this potential has given Sb four Se at 2.72 Å, where measured Ge–Ga–Sb–Se glasses have three at 2.58 Å, so this network may be its artefact.", "check_against_measurements": "None of these values has been checked against measurements.", "atoms_in_the_cell": {"Sb": 20, "Te": 62}, "shows_crystalline_order": false, "formation_energy_ev_per_atom": 0.039, "r2scan_gap_ev": 0.231, "r2scan_gap_without_tail_states_ev": 0.808, "hse06_gap_ev": 0.338, "hse06_gap_without_tail_states_ev": 1.042, "relaxation": {"converged": true, "steps": 27, "energy_change_ev": -3.293, "largest_force_left_ev_per_angstrom": 0.05}, "structure_from_the_learned_potential": {"cubic_cell_side_angstrom": 14.143, "positions_angstrom": {"Sb": [[0.519, 13.896, 6.517], [10.582, 2.908, 12.138], [3.676, 1.096, 4.387], [6.915, 6.712, 3.602], [0.915, 2.953, 0.871], [12.773, 11.215, 4.358], [11.082, 6.34, 2.641], [9.99, 8.205, 8.205], [10.8, 12.173, 7.631], [5.883, 11.068, 0.608], [2.878, 13.711, 0.841], [13.298, 9.72, 0.621], [3.75, 11.567, 5.764], [3.814, 6.455, 7.182], [8.035, 13.504, 11.829], [5.258, 10.496, 9.69], [8.734, 7.53, 13.462], [13.914, 6.695, 6.202], [2.918, 7.511, 3.18], [6.172, 2.698, 10.351]], "Te": [[1.947, 10.433, 0.994], [6.371, 5.551, 1.009], [12.367, 12.179, 1.604], [10.371, 3.29, 4.743], [11.667, 6.021, 13.951], [7.568, 4.7, 7.168], [3.548, 14.137, 7.129], [5.086, 12.867, 3.573], [6.032, 13.645, 9.654], [0.407, 6.468, 0.161], [13.916, 1.231, 8.966], [10.977, 1.487, 0.425], [13.355, 8.547, 3.238], [10.051, 9.974, 5.97], [3.655, 2.32, 1.404], [2.515, 10.776, 8.934], [6.403, 10.559, 7.062], [7.643, 13.51, 7.348], [9.237, 0.357, 3.789], [13.482, 3.38, 11.707], [5.08, 3.52, 7.599], [7.025, 1.353, 2.198], [9.191, 8.421, 2.426], [13.291, 11.328, 11.388], [2.898, 9.384, 12.727], [13.652, 1.436, 2.811], [8.918, 1.895, 8.211], [5.481, 5.441, 11.332], [13.578, 11.238, 7.537], [8.511, 12.038, 0.585], [1.509, 12.705, 10.795], [10.452, 0.466, 10.411], [7.517, 1.95, 12.893], [4.808, 13.076, 13.016], [12.554, 3.108, 7.429], [8.771, 11.787, 3.409], [0.9, 0.676, 13.25], [12.734, 5.921, 10.461], [10.566, 9.43, 12.254], [4.2, 5.294, 4.408], [10.687, 5.98, 5.718], [6.313, 9.009, 12.883], [5.329, 9.055, 3.382], [0.741, 2.586, 5.021], [11.73, 13.34, 12.896], [3.565, 1.845, 11.174], [2.566, 4.37, 11.479], [1.304, 12.209, 3.995], [4.098, 7.713, 9.891], [3.647, 6.27, 0.595], [6.179, 2.391, 4.676], [0.733, 7.702, 11.836], [10.607, 4.375, 9.139], [0.351, 5.308, 3.656], [9.18, 4.114, 2.344], [12.842, 8.451, 8.765], [1.401, 5.011, 7.821], [6.879, 7.478, 6.907], [2.072, 8.552, 6.082], [11.786, 13.94, 5.524], [9.104, 10.344, 10.086], [8.279, 6.069, 10.957]]}}, "structure_relaxed_by_dft": {"cubic_cell_side_angstrom": 14.143, "positions_angstrom": {"Sb": [[0.568, 13.934, 6.556], [10.404, 3.147, 12.057], [3.716, 0.343, 4.3], [6.701, 6.409, 3.564], [0.037, 3.327, 1.119], [12.823, 11.107, 4.492], [11.226, 6.564, 2.647], [10.061, 8.534, 8.557], [11.24, 12.456, 7.864], [5.81, 11.362, 0.966], [2.816, 14.061, 1.04], [13.257, 9.97, 13.535], [3.883, 11.111, 6.078], [3.869, 6.303, 6.918], [8.032, 13.857, 12.019], [5.755, 10.134, 9.862], [8.307, 7.269, 13.944], [13.736, 6.621, 6.543], [2.555, 7.572, 3.163], [6.068, 2.756, 10.034]], "Te": [[2.389, 10.992, 1.311], [6.435, 5.354, 0.723], [12.298, 12.088, 1.009], [10.439, 4.166, 5.474], [10.996, 5.937, 13.972], [7.306, 4.068, 6.339], [3.584, 13.81, 7.16], [5.572, 12.383, 4.135], [6.157, 13.565, 9.847], [0.302, 6.401, 0.164], [13.97, 1.084, 9.099], [10.863, 1.721, 0.387], [13.198, 8.987, 2.651], [10.102, 10.322, 6.34], [2.908, 3.226, 0.953], [2.948, 10.474, 9.353], [6.423, 10.077, 7.091], [7.572, 13.705, 7.411], [9.359, 0.256, 3.675], [13.341, 3.411, 11.752], [4.705, 3.499, 7.294], [7.119, 0.682, 2.032], [8.733, 8.326, 2.649], [13.423, 11.493, 11.057], [3.117, 9.244, 13.3], [0.074, 0.857, 2.737], [8.807, 1.973, 8.146], [5.767, 5.537, 10.992], [13.805, 11.089, 7.466], [8.673, 11.725, 0.602], [1.858, 12.518, 11.393], [10.264, 0.657, 10.435], [7.308, 2.357, 12.663], [4.965, 13.419, 13.261], [12.842, 3.098, 7.534], [9.162, 11.585, 3.33], [1.113, 0.693, 13.064], [12.661, 5.925, 10.638], [10.831, 8.828, 12.405], [3.583, 5.189, 4.251], [10.794, 6.958, 5.677], [5.921, 9.269, 13.162], [5.131, 8.788, 3.312], [0.96, 2.245, 4.972], [12.115, 13.874, 12.972], [3.47, 1.991, 10.939], [2.576, 4.588, 10.986], [1.335, 12.098, 4.084], [4.075, 7.802, 9.865], [3.231, 6.128, 0.364], [5.752, 2.256, 3.79], [0.714, 7.433, 11.737], [10.73, 4.397, 8.917], [13.874, 5.085, 3.32], [9.498, 4.169, 2.861], [13.037, 8.333, 8.739], [1.579, 4.877, 8.26], [7.122, 6.892, 6.809], [1.701, 8.446, 5.931], [11.823, 14.042, 5.63], [9.884, 10.711, 10.472], [8.37, 6.522, 10.87]]}}, "run_times": ["a learned potential's quench at 0.5 K/ps in LAMMPS, 4 melts to a run, 4 runs (400 atoms): 4,987 to 5,058 s each on 4 vCPUs (AMD EPYC).", "a learned potential's quench of 6 small cells in LAMMPS (82 atoms): 274 s on 4 vCPUs (AMD EPYC).", "r²SCAN-D3 relaxation, 6 runs (77 to 83 atoms): 128 to 1,334 s each on 16 vCPUs (AMD EPYC, Intel Xeon).", "r²SCAN-D3 single point, 6 runs (77 to 83 atoms): 9 to 28 s each on 16 vCPUs (AMD EPYC, Intel Xeon).", "HSE06 single point, 6 runs (77 to 83 atoms): 30 to 166 s each on 16 vCPUs (AMD EPYC, Intel Xeon)."]}